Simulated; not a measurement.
{"formula": "Sc2RhSn6", "space_group": "Cmmm", "property": "optical response and colour of a metal", "method": {"name": "r²SCAN", "program": "dft", "known_error": "In our tests on 21 metals, its reflectance near 633 nm missed the measured one by 4 percentage points in the median, but by 19 to 28 in copper, TiN and AuAl₂, and in an earlier test by 38 in VN."}, "notes": ["The spectrum is that of independent particles, without local fields or spin–orbit coupling. The free electrons' damping isn't calculated, but taken as 0.1 eV. The transitions between bands are smeared by 0.1 eV, and their lifetimes, which would smooth peaks and dips, are left out.", "A reflectance is a flat surface's at normal incidence, and the colour is that of its mirror reflection in daylight. They and ε are means over polarisations. The film is free-standing and has that mean ε, and the sunlight is AM1.5G. The sphere is far smaller than the wavelength, and a value for a range is a mean over photon energy.", "The lowest plasmon is taken as the first energy at which ε₁ rises through zero with an ε₂ under 2, or under 5 if that zero is sharp. The strongest peak of energy loss can lie far higher. Over 8 eV ε₁ often grazes zero, so the plasmon can be many eV wide, and another zero could have counted. Its energy hasn't been tested against measurement.", "The remaining notes are on the crystal's structure and ground state.", "r²SCAN puts grey tin, the reference for Sn, about 0.1 eV per atom too far below white tin, the metal (against the real difference in Mehl et al., arXiv:2010.07168). So a metal's formation energy can be about 0.1 eV too high for each Sn atom, as our fit to measured intermetallics also finds, with a wide scatter. That changes its energy above the hull only where elemental Sn is a competing phase."], "values": {"unscreened_plasma_energy_of_free_electrons_eV": 4.58, "least_unscreened_plasma_energy_over_polarisations_eV": 3.58, "polarisation_of_plasmon_and_onset": "along a", "lowest_plasmon_eV": 14.35, "interband_onset_eV": null, "reflectance_percent": {"450 nm": 56, "550 nm": 55, "633 nm": 58, "650 nm": 58}, "permittivity_at_633_nm": {"ε1": -2.0, "ε2": 24}, "interband_ε2": {"0.5 eV": 75, "0.75 eV": 52, "1 eV": 28, "1.25 eV": 25, "1.5 eV": 25, "2 eV": 23, "3 eV": 18, "5 eV": 9.5}, "plasmonic_quality_−ε1/ε2_at_633_nm": 0.09, "colour_CIELAB": {"L*": 80, "a*": 2, "b*": 0, "C*": 2}, "sunlight_absorbed_by_an_opaque_piece_percent": 38, "daylight_through_a_10_nm_film_percent": 21, "width_of_hyperbolic_range_eV": 0.0, "absorption_of_a_small_sphere_in_water_um2_per_um3": {"400 to 700 nm": 13, "700 to 1350 nm": 5.2}, "mean_interband_ε2_from_800_to_2500_nm": 38}, "structure": {"cell": {"a": 4.284, "b": 22.301, "c": 4.318}, "sites": [["Sc", "4i", 0, 0.181, 0], ["Rh", "2c", 0.5, 0, 0.5], ["Sn", "4i", 0, 0.4247, 0], ["Sn", "4j", 0, 0.0754, 0.5], ["Sn", "4j", 0, 0.2952, 0.5]], "relaxed_in": "r²SCAN", "starting_structure": "a calculated one, made by putting other elements into a structure from the Materials Project or the Crystallography Open Database and relaxing it with the learned potential PET-OMat"}, "ground_state": {"method": "r²SCAN", "program": "dft", "energy_above_hull_meV_per_atom": 25, "magnetic_order": "none"}, "notes_on_the_results": {"notes": ["The free electrons' plasma energy is 4.58 eV (5.4 along a, 3.6 along b and 4.6 along c). The plasmon is given for light polarised along a, where the crystal conducts best. That polarisation's ε₁ first rises through zero at 2.30 eV, but with an ε₂ of 20 that is too damped to count as a plasmon. The lowest zero that is sharp, or has little loss, is the plasmon at 14.35 eV.", "For light polarised along a, the ε₂ of the transitions between bands is already over 1 at 0.3 eV, the lowest energy that is looked at, so no onset is given. A clear window, in which it stays under 1 just above the plasmon, is looked for only where the plasmon lies under 5 eV.", "At 633 nm, depending on the polarisation, it reflects 58% along a, 60% along b and 56% along c, a contrast of 3 points by the unrounded values.", "The absorption of a small sphere of it in water has no strong, clear peak between 0.5 and 5 eV, but rises to 56 μm² per μm³ by 5 eV. The sphere's plasmon needs ε₁ near −3.5 and a small ε₂.", "From 1.27 eV to 1.59 eV, ε₁ is negative for one polarisation and positive for another, and that is the widest of several such stretches. But to count as hyperbolic it has to be larger in size than ε₂ in both, and no such range is 0.05 eV wide. Within that stretch it comes nearest at 1.40 eV, where ε is −4.9 + 24i along a, 2.7 + 30i along b and −3.7 + 23i along c."]}, "run_times": {"this_property": ["r²SCAN single point with independent-particle optics (9 atoms, 280 k-points, 137 bands, k·p interpolation between the k-points): 2.2 min on 4 vCPUs (AMD EPYC)."]}}